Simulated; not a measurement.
{"formula": "SrNi2Sb2", "space_group": "I4/mmm", "property": "plasma frequency and Fermi velocity", "method": {"name": "r²SCAN", "program": "The DFT code and BoltzTraP2 26.3.1", "known_error": "In our tests on 28 metals, its plasma frequencies missed the measured ones by 13% in the median and were mostly too high, most of all in the magnets Fe and FeSn, at 1.7 and 2.6 times the measured."}, "notes": ["BoltzTraP2 interpolated the bands from 444 irreducible k-points. The sums over the Fermi surface are at 300 K, without spin–orbit coupling. The plasma frequency is Drude's, unscreened. All electrons are taken to have one mean free path λ, which isn't calculated. Correlations that make electrons heavier are left out."], "caution": "The crystal's structure or ground state is in some doubt; see the notes after the results.", "structure": {"cell": {"a": 4.434, "c": 10.82}, "sites": [["Sr", "2a", 0, 0, 0], ["Ni", "4d", 0, 0.5, 0.25], ["Sb", "4e", 0, 0, 0.359]], "relaxed_in": "r²SCAN", "starting_structure": "a calculated one from the Materials Project"}, "values": {"plasma_frequency_eV": 4.64, "rms_fermi_velocity_1e5_m_per_s": 6.19, "resistivity_times_mean_free_path_1e-16_ohm_m2": 14.5, "lowest_plasma_frequency_eV": 4.36, "highest_plasma_frequency_eV": 5.17, "resistivity_times_mean_free_path_along_best_axis_1e-16_ohm_m2": 12.8, "resistivity_times_mean_free_path_along_worst_axis_1e-16_ohm_m2": 15.5}, "ground_state": {"method": "r²SCAN", "program": "dft", "energy_above_hull_meV_per_atom": 7, "magnetic_order": "none"}, "notes_on_the_results": {"notes": ["The plasma frequency is 4.36 eV in the ab plane and 5.17 along c, with a root mean square of 4.64.", "The resistivity times λ is 15.5 × 10⁻¹⁶ Ω m² in the ab plane and 12.8 along c, with a harmonic mean of 14.5.", "The remaining notes are on the crystal's structure and ground state.", "Another structure of this formula, one built by analogy with a form of SrPd₂Sb₂, in space group P4/nmm, lies 6 meV per atom below the crystal."]}, "run_times": {"this_property": ["r²SCAN single point with band energies, 4 runs (5 atoms, 400 k-points): from 6 s (bands at 89 k-points) to 13 s (bands at 320 k-points) on 4 vCPUs (AMD EPYC), summing to 40 s.", "r²SCAN single point with band energies (5 atoms, 400 k-points, bands at 444 k-points): 5 s on 16 vCPUs (AMD EPYC).", "BoltzTraP2, band interpolation and Boltzmann transport, 3 runs (5 atoms): from 7 s (5 bands, 444 irreducible k-points) to 9 s (4 bands, 180 irreducible k-points) on 4 vCPUs (Intel Xeon), summing to 24 s.", "Together these used 5.6 vCPU-minutes."]}}